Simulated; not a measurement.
{"formula": "C17H14BFN2O2", "space_group": "P2_1", "property": "effective masses", "method": {"name": "r²SCAN+rVV10 without spin–orbit coupling or phonons, as the bare bands' conductivity masses, averaged over each edge's carriers at 300 K", "program": "The DFT code and BoltzTraP2 26.3.1"}, "notes": ["A carrier's mass is the harmonic mean over directions.", "The distance to the next band is the least at one k-point, among the states within 0.1 eV of the edge.", "Values are capped at 50 mₑ. A heavier mass is only rough, and the interpolation's noise can make it far too light.", "Coordinates of k are in the reciprocal axes of the conventional cell.", "The remaining notes are on the crystal's structure and ground state.", "In a crystal of molecules, the gap in r²SCAN+rVV10 was typically 35 to 45% narrower than by G₀W₀ in our tests."], "values": {"electron_mass_mₑ": 8.3, "electron_masses_by_direction_mₑ": {"along b": 2.9, "along a": "over 50", "normal to the ab plane": "over 50"}, "electron_density_of_states_mass_mₑ": 13, "effective_density_of_conduction_states_at_300_K_per_cm3": 1.1e+21, "conduction_bottom_at": "near k = (0.02, 0.46, −0.07)", "distance_to_the_next_conduction_band_eV": 0.0, "hole_mass_mₑ": 4.9, "hole_masses_by_direction_mₑ": {"along b": 1.7, "along [101]": "over 50", "at 3° from [10−1]": "over 50"}, "hole_density_of_states_mass_mₑ": 5.9, "effective_density_of_valence_states_at_300_K_per_cm3": 3.6e+20, "valence_top_at": "zone-boundary point k = (0.5, 0, 0)", "distance_to_the_next_valence_band_eV": 0.23}, "structure": {"cell": {"a": 11.593, "b": 5.583, "c": 12.158, "beta": 116.86}, "sites": [["C", "2a", -0.0013, 0, 0.3461], ["C", "2a", 0.0386, 0.7879, 0.413], ["C", "2a", 0.0886, 0.1452, 0.3318], ["C", "2a", 0.0942, 0.996, 0.0509], ["C", "2a", 0.1303, 0.9647, 0.9571], ["C", "2a", 0.1687, 0.7232, 0.4655], ["C", "2a", 0.2113, 0.7631, 0.9874], ["C", "2a", 0.2195, 0.0822, 0.382], ["C", "2a", 0.2218, 0.6741, 0.0989], ["C", "2a", 0.2579, 0.8683, 0.4497], ["C", "2a", 0.2883, 0.4745, 0.1746], ["C", "2a", 0.3321, 0.1878, 0.7255], ["C", "2a", 0.3416, 0.2837, 0.8349], ["C", "2a", 0.3828, 0.344, 0.1606], ["C", "2a", 0.4342, 0.1418, 0.2335], ["C", "2a", 0.4299, 0.4745, 0.8677], ["C", "2a", 0.4729, 0.4889, 0.7777], ["H", "2a", 0.0307, 0.1736, 0.5753], ["H", "2a", 0.0366, 0.1324, 0.0653], ["H", "2a", 0.0563, 0.309, 0.2786], ["H", "2a", 0.1025, 0.5514, 0.6946], ["H", "2a", 0.0999, 0.0767, 0.8764], ["H", "2a", 0.1461, 0.8047, 0.2157], ["H", "2a", 0.2, 0.5567, 0.5166], ["H", "2a", 0.2553, 0.6866, 0.934], ["H", "2a", 0.2746, 0.0416, 0.6694], ["H", "2a", 0.2906, 0.2203, 0.8847], ["H", "2a", 0.358, 0.8108, 0.4872], ["H", "2a", 0.4156, 0.398, 0.0943], ["H", "2a", 0.4217, 0.291, 0.6142], ["H", "2a", 0.463, 0.5872, 0.9485], ["B", "2a", 0.321, 0.2373, 0.3563], ["O", "2a", 0.252, 0.4204, 0.2592], ["O", "2a", 0.3982, 0.0762, 0.3166], ["N", "2a", 0.148, 0.8183, 0.1335], ["N", "2a", 0.4121, 0.3114, 0.693], ["F", "2a", 0.4114, 0.3603, 0.4615]], "relaxed_in": "r²SCAN+rVV10", "starting_structure": "a measured one from the Crystallography Open Database"}, "ground_state": {"method": "r²SCAN+rVV10", "program": "dft", "energy_above_hull_meV_per_atom": 223, "magnetic_order": "none"}, "notes_on_the_results": {"notes": ["Electrons, whose edge lies at a point near k = (0.02, 0.46, −0.07): 2.92 mₑ along b, 55 along a and 1100 normal to the ab plane, with a harmonic mean of 8.30. Their density-of-states mass, with all bands and valleys, is 12.6 mₑ. At the edge's own wavevector, the next band lies 0.02 eV higher. Among the states within 0.1 eV of the edge, that vertical distance falls to zero.", "Holes, whose edge lies at the zone-boundary point k = (0.5, 0, 0): 1.70 mₑ along b, 52 along [101] and 6000 at 3° from [10−1], with a harmonic mean of 4.93. Their density-of-states mass, with all bands and valleys, is 5.91 mₑ. At the edge's own wavevector, the next band lies 0.30 eV lower. Among the states within 0.1 eV of the edge, that vertical distance falls to about 0.23 eV."], "on_the_method": {"known_error": "We have no test on crystals of molecules or on bands as narrow as its electrons' and holes', whose masses depend strongly on the functional, and whose real carriers often hop as small polarons."}}, "run_times": {"this_property": ["r²SCAN+rVV10 single point with band energies, 6 runs (74 atoms, 16 k-points): from 13 s (bands at 2 k-points) to 4.4 min (bands at 320 k-points) on 16 vCPUs, summing to 12 min.", "BoltzTraP2, band interpolation and Boltzmann transport (74 atoms, 4 bands, 262 irreducible k-points): 2 s on 4 vCPUs (AMD EPYC).", "Together these used 3.1 vCPU-hours."]}}